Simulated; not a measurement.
{"formula": "Sc4IrPt3", "space_group": "Pmmm", "property": "Mössbauer parameters", "of": {"nucleus": "193Ir"}, "method": {"name": "r²SCAN", "program": "dft", "known_error": "These runs use's own PAW data, which differ from the ground state's."}, "notes": ["Spin–orbit coupling is left out, which can move the gradients at and beside Ir and Pt. In our tests it moved some heavy elements' by next to nothing, and Bi's in Bi₂Se₃ by over half."], "values": {"sites": {"Ir": {"isomer_shift_mm_per_s": 1.41, "quadrupole_splitting_mm_per_s": -1.01, "Vzz_1e21_V_per_m2": -6.33, "asymmetry": 0.45, "Vzz_axis": "along a"}}}, "structure": {"cell": {"a": 3.198, "b": 4.669, "c": 9.34}, "sites": [["Sc", "1a", 0, 0, 0], ["Sc", "1c", 0, 0, 0.5], ["Sc", "2r", 0, 0.5, 0.2459], ["Ir", "1f", 0.5, 0.5, 0], ["Pt", "1h", 0.5, 0.5, 0.5], ["Pt", "2s", 0.5, 0, 0.2478]], "relaxed_in": "r²SCAN", "starting_structure": "a calculated one from the Alexandria database"}, "ground_state": {"method": "r²SCAN", "program": "dft", "energy_above_hull_meV_per_atom": 21, "magnetic_order": "none"}, "notes_on_the_results": {"notes": ["The parameters are for atoms at rest. Velocities are for the γ ray of 73 keV. The splitting has the sign of eQVzz, for the ground level's tabulated quadrupole moment Q of +751 mb (Stone, IAEA, INDC(NDS)-0833, 2021).", "By Löwdin's projections in the DFT code, Ir's d orbitals hold 8.15 electrons, and dxy + dx²−y² − (dxz + dyz)/2 − dz² is +0.09, with z along the axis of Vzz. These counts move charge from anions to cations, so they compare only between sites with like neighbours, and to about 0.03 electron. A positive imbalance makes Vzz more positive, but uneven p orbitals, which aren't counted, often outweigh it.", "The isomer shift is against Ir metal, from the density at the nucleus by a straight line that is fitted to the measured shifts of 7 sites. So few sites make the known error itself unsure, and five of them are complex ions, which we calculated in salts of our own choice."]}, "run_times": {"this_property": ["r²SCAN single point with electric field gradients (8 atoms, 2,808 k-points): 75 s on 4 vCPUs (Intel Xeon).", "r²SCAN single point with electric field gradients on a coarser k-mesh as a check (8 atoms, 1,300 k-points): 66 s on 4 vCPUs (Intel Xeon).", "r²SCAN single point (8 atoms, 616 k-points): 35 s on 4 vCPUs (AMD EPYC).", "Together these used 12 vCPU-minutes."]}}